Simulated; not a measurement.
{"series": "Guests put into the same voids of amorphous W₄N, in which only the guest changes", "guest": "Al", "host": "amorphous W₄N", "what": "One extra Al atom, put in turn into each cell's roomiest void and the roomiest that lies 4.5 Å or more from that, and the lowest way that was found out of the place in which it comes to rest. That can be the site of a host atom, which it has pushed away. These are single hops, often uphill or with neighbours moving too, and not a path across the film.", "method": "Plane-wave PAW DFT in our DFT code, in neutral cells at the host's own lattice, with a Gaussian smearing of 0.1 eV and no vibrational terms. r²SCAN relaxed the atoms to about 0.025 eV/Å, and ran climbing-image elastic bands to 0.06, at the one k-point (¼, ¼, ¼) and without the program's default test that a top has only one unstable direction. Its energies are single points with a search for lower electronic states, on a shifted 2×2×2 mesh, with a smooth cutoff centred on 510 eV, and are extrapolated to no smearing. PBEsol and RPBE have the same structures, scaled to the host's volume in that functional, with no relaxation or search of their own, so a very low barrier can come out negative. They start from r²SCAN's state, or for a foreign guest from V to Ni afresh, with a moment on it.", "search": "The learned potential PET-MAD-S 1.6 let the guest fall, up to six times, to any lower state that it found within 2 Å or behind a barrier under 0.3 eV. It then pulled it in up to 16 directions until it rested in a well 2 Å or more away, and relaxed up to six of those paths. r²SCAN ran up to four of the lowest. From r²SCAN's start, another learned potential then made bands to up to 32 points around the guest, and r²SCAN ran up to three of the lowest. Where r²SCAN met a lower start, both searches proposed again from there, for up to six rounds in all. r²SCAN's lowest band from the last start that moves the guest 1.8 Å or more is given, with any that ends in a well preferred. In 1 of the voids a like guest's result pointed to a much lower path or site, so its path, or its whole structure with this guest in its place, was tried too, with more rounds from any lower start. ", "definitions": "The solution energy is the cell's with the guest, less the host's and that of an atom of the guest's element. Where the host relaxed to a lower state once the guest was taken out, that state is the reference (host_settled_by_eV). The barrier is the path's top over its start, and the top over the element is the sum of those two. Any settling of the glass along the path counts in its top and end. An element's reference is its crystal, relaxed in each functional: face-centred cubic Al. A rate is (kT/h) exp(−barrier/kT), with that prefactor assumed, for a guest that is already at the start. It ignores the hop back, and so is no rate of diffusion. Neighbours lie within 0.45 Å of the sum of the two covalent radii. Charges and volumes are Bader's, and are null where the program warned of unstable basins at or beside the guest, and for Be, whose charges proved erratic. Moments are Hirshfeld's, and in a host that is otherwise no magnet a small one on the cell alone may be an artefact. atoms_near lists those within 3.6 Å of the guest, by their x, y and z from it in Å. band is at the one k-point, and gives each image's distance of the guest from its start in Å, and its energy in eV. Of the other bands, an unfinished one was usually stopped as too high, so its top is no saddle, and one to no well ends under 0.05 eV below its top. band's_warnings are the program's own codes. estimated_change_at_a_relaxed_volume_eV comes from the pressures and the bulk modulus, and isn't included in any value.", "lab_check": "This missed its check. It rests on three loose measurements of Cu's activation energy, with a mark of 25% on average. The last probably includes the energy of solution, and our mean top over the element is 58% under it. We found no value that we could use for amorphous Ta–N, Ta–Si–N, Ti–Si–N, W–N or a carbide. In 32 scored cases in metallic glasses the same barrier was on average 53% off, and too low in all. So these single hops' barriers and rates shouldn't be taken for those of long-range diffusion. No solution energy was checked.", "known_errors": "Sites differ, so in nitrides and carbides a case's mean solution energy has a standard error of about 0.24 eV (34% of its typical size), and its mean barrier one of 0.23 eV (18%). In other hosts those are 0.16 eV (26%) and 0.18 eV (16%). A missed path leaves a barrier too high, and a missed site leaves a solution energy too high and usually its barrier too low. A settling of the glass that no run exposed counts as binding, and leaves a solution energy too low. The later rounds of the search lowered the first round's top by over 0.1 eV in 161 of 791 voids. In 5% of hops the motion across the top is chiefly the host's, so the barrier of the guest's own step may differ. In 15 cases, a search twice as hard from another seed moved 90 solution energies by a mean of 0.24 eV (31% of their mean size): 22 down and 14 up by over 0.1 eV, and at worst by 2.0. It moved 88 barriers by a mean of 0.29 eV (22% of their mean size): 22 down and 24 up by over 0.1 eV, and at worst by 2.5. It moved those 15 cases' mean barriers by a mean of 0.16 eV (12% of their mean size). Going from the one k-point to the mesh moved 1309 barriers of voids and vacancies by a mean of 0.05 eV (5% of their mean size), and a 3×3×3 mesh then moved 16 voids' barriers by a mean of 0.02 eV (1% of their mean size). VASP's r²SCAN, on the same structures, differed from 23 barriers by a mean of 0.005 eV (0.5% of their mean size). The test of a top's order left 13 voids' barriers unchanged, 12 of them in metallic glasses. Three more, in trial cells of nitrides, gave no comparison, as the repeat found a lower start. No larger cell was tried.", "the_host": {"cells": "3 periodic cells with no surface, chosen from four or five for a low energy and no strong Bragg peak, though so small a cell can be partly ordered or demixed. Learned potentials quenched them from the melt (NEP89, under 1 GPa, at about 200 and 600 K/ps; PET-MAD-S 1.6 at about 1000 K/ps), with springs to keep hot anions from pairing. The learned PET-MAD-S 1.6 annealed each briefly and kept whichever of 550 or more local disturbances, swaps of unlike atoms among them, lowered it, and r²SCAN relaxed it to about zero stress. Such a glass can still settle further, and a deposited film can be more porous, less pure or crystalline.", "atoms_in_a_cell": {"N": 20, "W": 80}, "in_r²SCAN_without_spin": {"density_g_cm3": 17.42, "one_cell's_rough_bulk_modulus_GPa": 300, "states_at_the_Fermi_level_per_eV_and_atom": 0.53, "mean_Bader_charges_e": {"N": -1.56, "W": 0.39}}}, "over_the_voids": {"solution_energy_eV": {"count": 6, "mean": {"r²SCAN": 0.43, "PBEsol": 0.4, "RPBE": 0.49}, "r²SCAN's_range": [-0.98, 1.7], "r²SCAN's_standard_error": 0.45, "methods'_agreement_beyond_0.05_eV": {"on_each_member's_sign": {"agree": 6, "disagree": 0}, "on_each_pair's_order": {"agree": 15, "disagree": 0}}}, "barrier_eV": {"count": 6, "mean": {"r²SCAN": 1.47, "PBEsol": 1.48, "RPBE": 1.36}, "r²SCAN's_range": [0.53, 2.74], "r²SCAN's_standard_error": 0.34, "methods'_agreement_beyond_0.05_eV": {"on_each_member's_sign": {"agree": 6, "disagree": 0}, "on_each_pair's_order": {"agree": 15, "disagree": 0}}}, "top_over_the_element_eV": {"count": 6, "mean": {"r²SCAN": 1.9, "PBEsol": 1.89, "RPBE": 1.85}, "r²SCAN's_range": [0.46, 3.03], "r²SCAN's_standard_error": 0.37, "methods'_agreement_beyond_0.05_eV": {"on_each_member's_sign": {"agree": 6, "disagree": 0}, "on_each_pair's_order": {"agree": 15, "disagree": 0}}}}, "voids": [{"cell": 1, "solution_energy_eV": {"r²SCAN": 0.46, "PBEsol": 0.5, "RPBE": 0.39}, "barrier_eV": {"PBEsol": 2.01, "RPBE": 1.88}, "top_over_the_element_eV": {"PBEsol": 2.51, "RPBE": 2.27}, "end_over_start_eV": {"PBEsol": 1.74, "RPBE": 1.59}, "log10_of_the_hop's_rate_per_s": {"100 °C": {"r²SCAN": -14.9, "PBEsol": -14.2, "RPBE": -12.4, "spread": 2.5}, "400 °C": {"r²SCAN": -2.3, "PBEsol": -1.9, "RPBE": -0.9, "spread": 1.4}}, "in_r²SCAN": {"start's_distance_from_the_void_Å": 0.9, "at_the_start": {"neighbours": {"W": {"count": 10, "shortest_Å": 2.45, "mean_Å": 2.71}}, "charge_e": 1.61, "volume_Å³": 6.3, "moment_μB": 0.0}, "host_atoms_displaced_over_1_Å_at_the_start": {"N": 1}, "rise_in_the_cell's_pressure_on_insertion_GPa": 2.9, "estimated_change_at_a_relaxed_volume_eV": {"solution_energy": -0.13, "barrier": -0.09}, "at_the_top": {"neighbours": {"W": {"count": 10, "shortest_Å": 2.39, "mean_Å": 2.73}}, "charge_e": 1.78, "volume_Å³": 5.8, "moment_μB": 0.0, "atoms_near": "W 1.94 -1.21 -0.68; W -2.04 1.11 -0.84; W 2.05 0.99 1.00; W -0.88 0.94 2.13; W -0.33 -1.03 -2.34; W -2.23 -1.34 -0.02; W 1.45 1.27 -2.11; W 1.49 -1.32 2.21; W -0.08 3.08 -0.72; N 0.73 2.19 2.20; W -0.09 -3.26 -0.23; N -1.49 -2.51 -1.52"}, "moving_most_across_the_top": "the guest", "at_the_end": {"neighbours": {"W": {"count": 9, "shortest_Å": 2.43, "mean_Å": 2.63}}, "charge_e": 1.81, "volume_Å³": 5.4, "moment_μB": 0.0}, "jump_Å": 2.31, "neighbours_left_behind": 5, "other_atoms_that_moved_over_1_Å": ["N 1.6", "W 1.3"], "band": [[0.0, 0.0], [0.1, 0.94], [0.1, 0.19], [0.3, 0.31], [0.9, 1.48], [1.6, 1.94], [2.3, 1.67]], "other_bands'_tops_eV": ["2.83 (unfinished)", "2.86 (unfinished)", "3.08 (unfinished)", "3.57 (unfinished)", "3.95 (unfinished)", "4.06 (unfinished)"], "moved_with_spin": false, "rise_in_the_cell's_pressure_from_start_to_top_GPa": 0.85}}, {"cell": 1, "solution_energy_eV": {"r²SCAN": 1.7, "PBEsol": 1.69, "RPBE": 1.66}, "barrier_eV": {"r²SCAN": 0.53, "PBEsol": 0.58, "RPBE": 0.39}, "top_over_the_element_eV": {"r²SCAN": 2.23, "PBEsol": 2.27, "RPBE": 2.05}, "end_over_start_eV": {"r²SCAN": -1.66, "PBEsol": -1.69, "RPBE": -1.65}, "log10_of_the_hop's_rate_per_s": {"100 °C": {"r²SCAN": 5.7, "PBEsol": 5.1, "RPBE": 7.6, "spread": 2.5}, "400 °C": {"r²SCAN": 9.2, "PBEsol": 8.8, "RPBE": 10.2, "spread": 1.4}}, "in_r²SCAN": {"start's_distance_from_the_void_Å": 0.9, "at_the_start": {"neighbours": {"N": {"count": 2, "shortest_Å": 1.96, "mean_Å": 1.97}, "W": {"count": 10, "shortest_Å": 2.5, "mean_Å": 2.84}}, "charge_e": 1.84, "volume_Å³": 6.0, "moment_μB": 0.0}, "host_atoms_displaced_over_1_Å_at_the_start": {}, "rise_in_the_cell's_pressure_on_insertion_GPa": 3.38, "estimated_change_at_a_relaxed_volume_eV": {"solution_energy": -0.18, "barrier": -0.05}, "at_the_top": {"neighbours": {"N": {"count": 2, "shortest_Å": 1.98, "mean_Å": 2.15}, "W": {"count": 8, "shortest_Å": 2.44, "mean_Å": 2.77}}, "charge_e": 1.82, "volume_Å³": 6.3, "moment_μB": 0.0, "atoms_near": "N 1.13 1.32 0.96; N -1.56 1.69 -0.27; W 1.90 -0.76 1.34; W -2.21 -1.05 0.37; W -0.91 1.14 -2.11; W 1.93 -1.34 -1.35; W 2.15 1.52 -0.85; W -0.05 -2.85 0.60; W -0.58 -1.28 2.80; W 0.06 3.12 0.26; N 0.33 0.13 -3.24; W 0.57 1.82 2.83; W -2.22 2.13 1.59; N -1.25 -2.24 -2.51"}, "moving_most_across_the_top": "W, 2.7 Å from the guest", "at_the_end": {"neighbours": {"N": {"count": 2, "shortest_Å": 2.06, "mean_Å": 2.09}, "W": {"count": 11, "shortest_Å": 2.47, "mean_Å": 2.85}}, "charge_e": 1.98, "volume_Å³": 5.3, "moment_μB": 0.0}, "jump_Å": 2.43, "neighbours_left_behind": 6, "other_atoms_that_moved_over_1_Å": ["W 1.5"], "band": [[0.0, 0.0], [0.1, 0.06], [0.0, 0.2], [0.1, 0.23], [0.2, 0.25], [0.4, 0.34], [0.8, 0.53], [1.3, 0.26], [1.8, -0.49], [2.2, -1.23], [2.4, -1.56]], "other_bands'_tops_eV": ["0.53", "0.53", "1.04 (unfinished)", "1.64 (unfinished)", "1.89 (unfinished)"], "moved_with_spin": false, "rise_in_the_cell's_pressure_from_start_to_top_GPa": 0.44}}, {"cell": 2, "solution_energy_eV": {"r²SCAN": 1.5, "PBEsol": 1.49, "RPBE": 1.44}, "barrier_eV": {"r²SCAN": 1.53, "PBEsol": 1.61, "RPBE": 1.36}, "top_over_the_element_eV": {"r²SCAN": 3.03, "PBEsol": 3.1, "RPBE": 2.81}, "end_over_start_eV": {"r²SCAN": -0.21, "PBEsol": -0.04, "RPBE": -0.27}, "log10_of_the_hop's_rate_per_s": {"100 °C": {"r²SCAN": -7.8, "PBEsol": -8.8, "RPBE": -5.5, "spread": 3.3}, "400 °C": {"r²SCAN": 1.7, "PBEsol": 1.1, "RPBE": 2.9, "spread": 1.8}}, "host_settled_by_eV": {"r²SCAN": 0.21}, "in_r²SCAN": {"start's_distance_from_the_void_Å": 0.7, "at_the_start": {"neighbours": {"N": {"count": 1, "shortest_Å": 2.35, "mean_Å": 2.35}, "W": {"count": 9, "shortest_Å": 2.41, "mean_Å": 2.68}}, "charge_e": 1.79, "volume_Å³": 5.6, "moment_μB": 0.0}, "host_atoms_displaced_over_1_Å_at_the_start": {"W": 1}, "rise_in_the_cell's_pressure_on_insertion_GPa": 2.97, "estimated_change_at_a_relaxed_volume_eV": {"solution_energy": -0.23, "barrier": -0.1}, "at_the_top": {"neighbours": {"N": {"count": 2, "shortest_Å": 2.0, "mean_Å": 2.06}, "W": {"count": 8, "shortest_Å": 2.45, "mean_Å": 2.59}}, "charge_e": 1.9, "volume_Å³": 4.9, "moment_μB": 0.0, "atoms_near": "N -0.83 0.87 1.60; N 1.45 1.35 0.75; W 2.31 -0.62 0.53; W -2.16 -1.14 0.08; W -1.52 1.08 -1.65; W -0.31 -0.90 2.36; W 1.53 1.62 -1.22; W 0.27 -1.62 -2.14; W -0.25 2.62 0.79; W 0.22 -2.77 0.30; W -2.76 1.17 1.55; W 1.77 1.51 2.69"}, "moving_most_across_the_top": "N, 2.0 Å from the guest", "at_the_end": {"neighbours": {"N": {"count": 1, "shortest_Å": 1.95, "mean_Å": 1.95}, "W": {"count": 9, "shortest_Å": 2.52, "mean_Å": 2.79}}, "charge_e": 1.94, "volume_Å³": 5.6, "moment_μB": 0.0}, "jump_Å": 2.61, "neighbours_left_behind": 6, "other_atoms_that_moved_over_1_Å": ["N 2.6", "W 1.7"], "band": [[0.0, 0.0], [0.1, 0.29], [0.5, 0.79], [0.8, 1.02], [1.1, 1.41], [1.1, 0.58], [1.1, 0.34], [1.4, 0.66], [1.7, 0.36], [2.3, 0.03], [2.6, -0.33]], "other_bands'_tops_eV": ["1.41", "1.47", "1.71", "1.69 (unfinished)", "1.71 (unfinished)"], "moved_with_spin": false, "rise_in_the_cell's_pressure_from_start_to_top_GPa": 0.78}}, {"cell": 2, "doubts": ["Some of these results are doubtful; see the notes after them."], "solution_energy_eV": {"r²SCAN": 0.62, "PBEsol": 0.62, "RPBE": 0.63}, "barrier_eV": {"r²SCAN": 0.78, "PBEsol": 0.78, "RPBE": 0.79}, "top_over_the_element_eV": {"r²SCAN": 1.41, "PBEsol": 1.4, "RPBE": 1.42}, "end_over_start_eV": {"r²SCAN": -1.11, "PBEsol": -0.99, "RPBE": -1.18}, "log10_of_the_hop's_rate_per_s": {"100 °C": {"r²SCAN": 2.3, "PBEsol": 2.4, "RPBE": 2.3, "spread": 0.1}, "400 °C": {"r²SCAN": 7.3, "PBEsol": 7.3, "RPBE": 7.3, "spread": 0.0}}, "in_r²SCAN": {"start's_distance_from_the_void_Å": 1.0, "at_the_start": {"neighbours": {"N": {"count": 2, "shortest_Å": 2.01, "mean_Å": 2.03}, "W": {"count": 9, "shortest_Å": 2.55, "mean_Å": 2.78}}, "charge_e": 2.07, "volume_Å³": 5.0, "moment_μB": 0.0}, "host_atoms_displaced_over_1_Å_at_the_start": {"N": 1, "W": 1}, "rise_in_the_cell's_pressure_on_insertion_GPa": 2.89, "estimated_change_at_a_relaxed_volume_eV": {"solution_energy": -0.13, "barrier": 0.01}, "at_the_top": {"neighbours": {"N": {"count": 2, "shortest_Å": 1.94, "mean_Å": 2.05}, "W": {"count": 10, "shortest_Å": 2.51, "mean_Å": 2.82}}, "charge_e": 2.11, "volume_Å³": 4.8, "moment_μB": 0.0, "atoms_near": "N -1.68 0.95 -0.21; N 2.07 0.26 0.51; W 0.63 0.12 2.43; W -0.24 2.11 -1.37; W 1.95 -1.70 -0.02; N -0.56 -1.41 -2.16; W -0.85 -2.47 -0.38; W 2.14 0.64 -1.65; W -2.50 -0.08 1.44; W 1.91 2.27 0.74; W -0.15 -2.25 2.09; W -2.40 -0.36 -1.88; W -1.24 2.54 1.26; N -2.74 -1.73 -0.20; W -0.15 0.16 -3.44"}, "moving_most_across_the_top": "W, 2.5 Å from the guest", "at_the_end": {"neighbours": {"W": {"count": 9, "shortest_Å": 2.45, "mean_Å": 2.69}}, "charge_e": 1.73, "volume_Å³": 6.1, "moment_μB": 0.0}, "jump_Å": 2.66, "neighbours_left_behind": 7, "other_atoms_that_moved_over_1_Å": ["W 1.9", "N 1.3"], "band": [[0.0, 0.0], [0.2, 0.23], [0.3, 0.85], [0.3, 0.47], [0.3, 0.12], [0.3, 0.36], [0.6, 0.25], [0.8, 0.34], [1.4, 0.0], [2.1, -0.61], [2.7, -1.18]], "other_bands'_tops_eV": ["0.85", "1.13", "1.14 (unfinished)", "2.17 (unfinished)"], "moved_with_spin": false, "rise_in_the_cell's_pressure_from_start_to_top_GPa": -0.16}, "notes_on_the_results": {"doubts": ["The motion across the top is chiefly that of other atoms, so the barrier of the hopping atom's own step may differ."]}}, {"cell": 3, "solution_energy_eV": {"r²SCAN": -0.74, "PBEsol": -0.76, "RPBE": -0.35}, "barrier_eV": {"r²SCAN": 1.2, "PBEsol": 1.26, "RPBE": 1.11}, "top_over_the_element_eV": {"r²SCAN": 0.46, "PBEsol": 0.5, "RPBE": 0.76}, "end_over_start_eV": {"r²SCAN": 0.5, "PBEsol": 0.56, "RPBE": 0.33}, "log10_of_the_hop's_rate_per_s": {"100 °C": {"r²SCAN": -3.3, "PBEsol": -4.1, "RPBE": -2.2, "spread": 1.9}, "400 °C": {"r²SCAN": 4.2, "PBEsol": 3.7, "RPBE": 4.8, "spread": 1.1}}, "host_settled_by_eV": {"r²SCAN": 0.28}, "in_r²SCAN": {"start's_distance_from_the_void_Å": 0.4, "at_the_start": {"neighbours": {"N": {"count": 4, "shortest_Å": 1.88, "mean_Å": 1.99}, "W": {"count": 8, "shortest_Å": 2.61, "mean_Å": 2.92}}, "charge_e": 2.33, "volume_Å³": 4.3, "moment_μB": 0.0, "atoms_near": "N -0.52 1.80 -0.06; N -0.73 -1.78 -0.35; N 1.01 0.18 -1.77; N -0.51 0.11 2.01; W 2.57 -0.16 -0.39; N -2.26 0.50 -1.51; W -2.03 -1.46 1.31; W 1.04 -1.06 2.41; W 0.89 2.22 -1.56; W 0.91 -2.71 0.43; W -1.66 1.81 1.73; W -1.93 -1.40 -1.96; W 0.98 -1.68 -2.56; W -2.15 2.51 -1.10"}, "host_atoms_displaced_over_1_Å_at_the_start": {"W": 2}, "rise_in_the_cell's_pressure_on_insertion_GPa": 1.07, "estimated_change_at_a_relaxed_volume_eV": {"solution_energy": -0.02, "barrier": -0.03}, "at_the_top": {"neighbours": {"N": {"count": 3, "shortest_Å": 1.84, "mean_Å": 1.86}, "W": {"count": 5, "shortest_Å": 2.51, "mean_Å": 2.75}}, "charge_e": 2.37, "volume_Å³": 4.1, "moment_μB": 0.0, "atoms_near": "N 1.80 -0.12 -0.36; N -1.85 0.08 -0.02; N 0.10 1.33 1.36; N -0.15 -2.20 1.08; W -1.46 -1.98 -0.47; W 1.64 1.98 -0.06; W -1.51 2.19 0.33; W 1.59 -2.04 -1.11; W -0.72 1.92 -2.40; N 1.29 1.92 -2.24; W -0.77 -1.02 -3.06; W 3.08 -0.36 1.21; W -3.09 -0.26 1.48; W -3.02 0.58 -1.57; W -1.32 -1.81 2.75; W -1.05 1.35 3.14; N 0.16 3.56 0.17; N 0.09 -0.25 3.57; W 2.97 0.49 -1.97"}, "moving_most_across_the_top": "the guest", "at_the_end": {"neighbours": {"N": {"count": 2, "shortest_Å": 1.9, "mean_Å": 1.91}, "W": {"count": 8, "shortest_Å": 2.51, "mean_Å": 2.74}}, "charge_e": 2.14, "volume_Å³": 4.6, "moment_μB": 0.0}, "jump_Å": 2.67, "neighbours_left_behind": 8, "other_atoms_that_moved_over_1_Å": [], "band": [[0.0, 0.0], [0.3, 0.01], [0.0, 0.02], [0.4, 0.16], [0.9, 0.54], [1.6, 1.29], [2.3, 0.87], [2.7, 0.55]], "other_bands'_tops_eV": ["1.29", "1.32", "3.27 (unfinished)"], "moved_with_spin": false, "rise_in_the_cell's_pressure_from_start_to_top_GPa": 0.57}}, {"cell": 3, "solution_energy_eV": {"r²SCAN": -0.98, "PBEsol": -1.12, "RPBE": -0.81}, "barrier_eV": {"r²SCAN": 2.74, "PBEsol": 2.66, "RPBE": 2.61}, "top_over_the_element_eV": {"r²SCAN": 1.76, "PBEsol": 1.54, "RPBE": 1.8}, "end_over_start_eV": {"r²SCAN": 1.99, "PBEsol": 1.93, "RPBE": 1.85}, "log10_of_the_hop's_rate_per_s": {"100 °C": {"r²SCAN": -24.1, "PBEsol": -23.0, "RPBE": -22.3, "spread": 1.8}, "400 °C": {"r²SCAN": -7.3, "PBEsol": -6.8, "RPBE": -6.4, "spread": 0.9}}, "in_r²SCAN": {"start's_distance_from_the_void_Å": 0.7, "at_the_start": {"neighbours": {"N": {"count": 1, "shortest_Å": 1.94, "mean_Å": 1.94}, "W": {"count": 10, "shortest_Å": 2.56, "mean_Å": 2.76}}, "charge_e": null, "moment_μB": 0.0, "atoms_near": "N 1.33 -0.14 1.40; W -1.99 -1.51 0.59; W -0.85 0.82 -2.34; W -0.86 2.51 -0.04; W 1.52 -2.08 0.71; W 1.64 1.91 -0.93; W 1.06 1.84 1.80; W -0.52 -2.28 -1.51; W -1.69 0.78 2.14; W 1.67 -0.95 -2.10; W -3.00 0.82 -0.69; W 3.23 0.15 0.80; N -0.32 -0.09 3.53"}, "host_atoms_displaced_over_1_Å_at_the_start": {"N": 1}, "rise_in_the_cell's_pressure_on_insertion_GPa": 1.63, "estimated_change_at_a_relaxed_volume_eV": {"solution_energy": -0.04, "barrier": -0.04}, "at_the_top": {"neighbours": {"N": {"count": 1, "shortest_Å": 1.82, "mean_Å": 1.82}, "W": {"count": 9, "shortest_Å": 2.47, "mean_Å": 2.9}}, "charge_e": 1.99, "volume_Å³": 6.0, "moment_μB": 0.0, "atoms_near": "N 1.50 -0.95 0.42; W -1.25 1.65 -1.35; N -0.66 -0.79 2.26; W -2.31 0.11 1.09; W 2.26 0.56 1.52; W 1.25 1.05 -2.25; W 1.08 -2.65 -0.68; W -2.14 -1.97 -0.79; W 0.03 1.04 2.89; W -1.37 2.63 1.10; W -1.19 -2.63 1.57; W 1.46 -1.88 2.26; W 3.17 -0.70 -0.81; W -1.15 -0.10 -3.39"}, "moving_most_across_the_top": "the guest", "at_the_end": {"neighbours": {"N": {"count": 1, "shortest_Å": 1.96, "mean_Å": 1.96}, "W": {"count": 9, "shortest_Å": 2.52, "mean_Å": 2.74}}, "charge_e": 2.08, "volume_Å³": 4.9, "moment_μB": 0.0}, "jump_Å": 2.56, "neighbours_left_behind": 6, "other_atoms_that_moved_over_1_Å": ["W 2.3"], "band": [[0.0, 0.0], [0.1, 0.09], [0.2, 0.7], [0.3, 1.58], [0.4, 1.96], [0.5, 2.28], [1.1, 2.81], [1.5, 2.97], [2.0, 2.78], [2.4, 2.36], [2.6, 2.18]], "other_bands'_tops_eV": ["2.97", "3.75 (unfinished)", "4.09 (unfinished)"], "moved_with_spin": false, "rise_in_the_cell's_pressure_from_start_to_top_GPa": 0.62}}], "run_times": ["a search for paths on the learned potential PET-MAD-S 1.6 (101 atoms): 5,812 s on 16 vCPUs (AMD EPYC).", "r²SCAN relaxations and elastic bands in our DFT code, for a guest in a void, 14 runs (101 atoms): 37 to 107 s each on one H200.", "searches for saddles and their ends with a learned potential, and not DFT, 7 runs (101 atoms): 78 to 170 s each on one shared H100.", "r²SCAN relaxations and elastic bands in our DFT code, for a guest in a void, 3 runs (101 atoms): 50 to 54 s each on one H100.", "a search for paths on the learned potential PET-MAD-S 1.6, 3 runs (101 atoms): 1,603 to 2,450 s each on 4 vCPUs (AMD EPYC, AMD EPYC 9755).", "searches for lower electronic states, and single points in r²SCAN, PBEsol and RPBE, in our DFT code (101 atoms): 89 s on one H100.", "searches for lower electronic states, and single points in r²SCAN, PBEsol and RPBE, in our DFT code, 10 runs (100 to 101 atoms): 28 to 101 s each on one H200.", "r²SCAN relaxation of an element's crystal in our DFT code (1 atoms): 6 s on 8 vCPUs (AMD EPYC).", "PBEsol relaxation of an element's crystal in our DFT code (1 atoms): 5 s on 8 vCPUs (AMD EPYC).", "RPBE relaxation of an element's crystal in our DFT code (1 atoms): 6 s on 8 vCPUs (AMD EPYC)."]}